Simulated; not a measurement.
{"material": "TiH₂ on β-Ga₂O₃(010)", "family": "contacts to zinc oxide and gallium oxide", "design": {"semiconductor": "beta-Ga2O3", "face": "(010)", "contact": "TiH2"}, "name": "TiH₂ on β-Ga₂O₃(010)", "semiconductor": "beta-Ga2O3", "semiconductor_face": "(010)", "contact": "TiH2", "contact_structure": "relaxed from COD 2310984", "contact_space_group": "I4/mmm", "spin": "none, so any magnetic order is left out", "terminating_element": null, "segregated_element": null, "method": "Periodic cells of alternating semiconductor and contact, each with two interfaces and its own orientation of the contact, which takes the strain. The learned potential PET-MAD chose each cell's endings and arrangement. The DFT code then relaxed all but the semiconductor's middle in r²SCAN (PAW, 480 eV). A barrier joins r²SCAN's Fermi level to the bulk's HSE06 band edges through the electrostatic potential in that middle. It and the interface energy are means of the cell's two interfaces. The interface energy is against the bulk semiconductor and the strained contact, whose strain energy is the learned potential's, at the chemical potentials given, which are in the middle of any range that is left free, and against the pure element for any added atoms. That with no reservoir has each cell at the potentials that favour it least, of those that the two crystals allow. A relaxation has settled once its forces are under 0.12 eV/Å and the next step promises under 0.03 eV, or once they are under 0.35 eV/Å and two steps have gained under 0.03 eV.", "check_against_measurements": {"summary": "This method failed its comparison with measurements on such contacts. Against published electron barriers of 28 contacts on ZnO and β-Ga₂O₃, it was 0.57 eV off (root mean square), and 0.28 eV too low on average. The difference between two contacts was 0.75 eV off, which is worse than the 0.25 eV of predicting none, as it makes barriers vary with the metal far more than measured ones do. Compounds and interface energies are unchecked. That comparison came before the search was made to favour stoichiometric faces, and a rerun of most of its cases was still worse than predicting none. The calculated gaps of ZnO and β-Ga₂O₃ are only 2.50 and 4.19 eV, against a measured 3.35 (as quoted in Allen's thesis, University of Canterbury, 2008) and 4.88 (as quoted by Mock et al., Physical Review B 96, 245205, 2017), so hole barriers are probably too low. So these values are this method's, and aren't known to be a real contact's.", "properties": {}}, "notes": ["every interface is clean and at 0 K; the search lets the outer 3 to 4 Å of each crystal mix, which for a reactive metal can take up most or all of the contact, as that may be only 11 Å thick", "the search is short and can miss the lowest arrangement, and the barriers have no image lowering or band bending", "the k-mesh is shifted to leave out the zone's centre, so states at a band's very edge aren't sampled; a negative barrier means that the Fermi level lies in the band, and its size is rough", "in choosing the cells, any more or less O than a stoichiometric face has was priced at whichever end of the semiconductor's range of chemical potentials favours it least"], "caution": "Some of these results are doubtful; see the notes after them.", "electron_barrier_eV": 0.14, "hole_barrier_eV": 4.04, "hse06_band_gap_eV": 4.19, "interface_energy_J_per_m2": 1.17, "interface_energy_with_no_reservoir_J_per_m2": 1.75, "values_are": "means over the cells", "cells_without_a_result": 0, "barrier_standard_error_eV": 0.19, "barrier_standard_error_is": "from the 0.27 eV by which such a contact's cells usually scatter", "chemical_potentials_against_the_elements_eV": {"Ga": -2.61, "O": -1.74, "Ti": -0.82, "H": -0.41}, "cells": [{"contact_face": "(112)", "contact_strains_percent": [6.6, -6.7], "area_angstrom2": 69.1, "formula": "H82Ga64O97Ti46", "electron_barrier_eV": 0.13, "hole_barrier_eV": 4.06, "interface_energy_J_per_m2": 0.95, "rough_electron_barriers_at_the_semiconductors_upper_and_lower_faces_from_the_field_in_its_middle_eV": [0.25, 0.01], "k_mesh": [6, 2, 1], "largest_force_eV_per_angstrom": 0.113, "relaxation_settled": true, "thickest_mixed_layer_angstrom": 1.9, "contact_atoms": 128, "contact_atoms_over_3.6_angstrom_from_the_semiconductors": 66, "structure_from_the_learned_potential": {"lattice_angstrom": [[5.808, 0.0, 0.0], [2.884, 11.902, 0.0], [2.687, 3.865, 39.061]], "species": ["Ti", "H", "H", "H", "Ti", "H", "H", "H", "Ti", "H", "H", "Ti", "H", "H", "Ti", "H", "H", "Ti", "H", "Ti", "H", "H", "H", "Ti", "H", "Ti", "H", "H", "Ti", "O", "H", "Ti", "Ti", "H", "H", "H", "H", "Ti", "H", "Ti", "Ti", "H", "O", "Ti", "Ga", "O", "O", "O", "O", "Ga", "Ga", "Ga", "O", "Ga", "O", "O", "O", "Ga", "O", "O", "Ga", "Ga", "O", "O", "O", "Ga", "O", "O", "Ga", "Ga", "Ga", "O", "O", "O", "O", "O", "O", "Ga", "O", "Ga", "Ga", "Ga", "Ga", "Ga", "Ga", "Ga", "O", "O", "O", "O", "O", "O", "Ga", "Ga", "Ga", "Ga", "O", "O", "O", "O", "O", "O", "Ga", "Ga", "Ga", "Ga", "O", "O", "O", "O", "O", "O", "Ga", "Ga", "Ga", "Ga", "O", "O", "O", "O", "O", "O", "Ga", "Ga", "Ga", "Ga", "O", "O", "O", "O", "O", "O", "Ga", "Ga", "Ga", "Ga", "O", "O", "O", "O", "O", "O", "Ga", "Ga", "Ga", "Ga", "O", "O", "O", "O", "O", "O", "Ga", "Ga", "Ga", "Ga", "O", "O", "O", "O", "O", "O", "Ga", "Ga", "Ga", "Ga", "O", "O", "O", "O", "O", "O", "Ga", "O", "Ga", "O", "Ga", "Ga", "O", "O", "O", "O", "Ga", "Ga", "O", "O", "O", "Ga", "Ga", "O", "O", "O", "Ga", "O", "O", "O", "Ga", "O", "O", "Ga", "Ga", "Ti", "O", "Ti", "H", "Ti", "Ti", "H", "H", "H", "H", "Ti", "H", "H", "O", "Ti", "H", "Ti", "H", "H", "H", "Ti", "H", "H", "Ti", "H", "H", "H", "Ti", "Ti", "H", "H", "Ti", "Ti", "H", "H", "Ti", "H", "H", "H", "H", "Ti", "H", "H", "H", "H", "H", "H", "H", "Ti", "Ti", "Ti", "Ti", "Ti", "H", "H", "H", "H", "H", "H", "H", "H", "H", "H", "Ti", "Ti", "Ti", "Ti", "Ti", "H", "H", "H", "H", "H", "H", "H", "H", "H", "H", "Ti", "Ti", "Ti", "Ti", "Ti", "H", "H", "H", "H", "H"], "cartesian_positions_angstrom": [[5.965, 7.979, -17.459], [2.464, 5.019, -17.389], [6.139, 6.122, -17.409], [3.693, 10.89, -17.316], [2.625, 3.161, -17.36], [5.761, 9.844, -17.343], [4.106, 7.429, -17.353], [2.052, 8.514, -17.33], [4.303, 5.568, -17.344], [6.536, 2.696, -17.298], [4.499, 3.696, -17.317], [0.784, 0.844, -17.216], [2.744, 1.302, -17.189], [4.693, 0.314, -17.143], [7.61, 10.352, -17.107], [4.881, 8.607, -16.008], [7.061, 7.508, -15.989], [7.209, 5.64, -15.916], [1.593, 3.775, -15.885], [4.742, 10.469, -15.831], [3.705, 2.599, -15.841], [3.33, 6.123, -15.815], [5.327, 5.089, -15.78], [5.537, 3.236, -15.731], [1.86, 0.411, -15.665], [3.118, 7.956, -15.762], [3.016, 9.823, -15.671], [5.634, 1.363, -15.526], [3.737, 0.756, -15.478], [6.566, 10.532, -15.07], [6.034, 6.478, -14.665], [6.101, 8.373, -14.659], [2.683, 3.254, -14.466], [2.428, 5.115, -14.382], [4.314, 7.614, -14.294], [0.869, 2.925, -14.195], [4.49, 3.754, -14.198], [4.363, 5.682, -14.13], [2.074, 8.376, -14.112], [0.978, 1.07, -14.034], [8.174, 10.348, -13.951], [4.134, 11.062, -13.969], [2.953, 1.393, -13.613], [7.179, 6.286, -13.274], [4.553, 0.588, -12.563], [5.722, 5.414, -12.488], [6.106, 1.704, -12.242], [2.987, 6.136, -12.239], [2.813, 9.974, -12.113], [4.662, 10.668, -12.106], [5.79, 8.366, -12.092], [2.93, 4.013, -12.044], [4.301, 0.062, -10.75], [5.735, 4.776, -10.739], [1.517, 3.782, -10.681], [7.213, 8.134, -10.65], [4.41, 11.824, -10.621], [3.002, 7.134, -10.669], [4.63, 7.937, -10.635], [4.123, 3.923, -10.601], [1.17, 1.792, -10.555], [7.522, 10.091, -10.513], [5.86, 5.861, -9.247], [2.677, 2.04, -9.183], [2.86, 6.02, -9.202], [4.255, 1.067, -9.17], [6.018, 9.858, -9.128], [5.854, 1.963, -9.088], [4.437, 10.83, -9.061], [5.797, 7.812, -9.082], [2.926, 4.062, -9.065], [2.838, 9.932, -9.041], [4.295, 0.048, -7.633], [4.545, 7.871, -7.631], [4.164, 4.014, -7.619], [1.548, 3.891, -7.654], [7.149, 7.994, -7.638], [5.777, 4.883, -7.65], [4.395, 11.873, -7.57], [2.924, 7.013, -7.622], [1.324, 1.891, -7.557], [7.353, 10.015, -7.546], [4.349, 10.814, -6.047], [4.338, 1.073, -6.076], [2.984, 4.072, -6.039], [5.716, 7.817, -6.044], [2.75, 9.918, -6.076], [5.935, 1.981, -6.081], [5.928, 9.819, -6.113], [2.759, 2.079, -6.117], [2.851, 5.999, -6.099], [5.85, 5.887, -6.114], [5.802, 4.873, -4.557], [2.89, 7.029, -4.557], [7.328, 10.013, -4.557], [1.364, 1.888, -4.557], [4.192, 3.996, -4.557], [4.5, 7.906, -4.557], [1.58, 3.888, -4.557], [7.111, 8.013, -4.557], [4.309, 0.045, -4.557], [4.382, 11.857, -4.557], [4.339, 10.824, -3.038], [4.352, 1.078, -3.038], [2.982, 4.062, -3.038], [5.709, 7.839, -3.038], [2.729, 9.947, -3.038], [5.962, 1.955, -3.038], [5.926, 9.839, -3.038], [2.766, 2.062, -3.038], [2.847, 5.996, -3.038], [5.844, 5.906, -3.038], [5.802, 4.873, -1.519], [2.89, 7.029, -1.519], [7.328, 10.013, -1.519], [1.364, 1.888, -1.519], [4.192, 3.996, -1.519], [4.5, 7.906, -1.519], [1.58, 3.888, -1.519], [7.111, 8.013, -1.519], [4.309, 0.045, -1.519], [4.382, 11.857, -1.519], [4.339, 10.824, 0.0], [4.352, 1.078, 0.0], [2.982, 4.062, 0.0], [5.709, 7.839, 0.0], [2.729, 9.947, 0.0], [5.962, 1.955, 0.0], [5.926, 9.839, 0.0], [2.766, 2.062, 0.0], [2.847, 5.996, 0.0], [5.844, 5.906, 0.0], [5.802, 4.873, 1.519], [2.89, 7.029, 1.519], [7.328, 10.013, 1.519], [1.364, 1.888, 1.519], [4.192, 3.996, 1.519], [4.5, 7.906, 1.519], [1.58, 3.888, 1.519], [7.111, 8.013, 1.519], [4.309, 0.045, 1.519], [4.382, 11.857, 1.519], [4.339, 10.824, 3.038], [4.352, 1.078, 3.038], [2.982, 4.062, 3.038], [5.709, 7.839, 3.038], [2.729, 9.947, 3.038], [5.962, 1.955, 3.038], [5.926, 9.839, 3.038], [2.766, 2.062, 3.038], [2.847, 5.996, 3.038], [5.844, 5.906, 3.038], [5.802, 4.873, 4.557], [2.89, 7.029, 4.557], [7.328, 10.013, 4.557], [1.364, 1.888, 4.557], [4.192, 3.996, 4.557], [4.5, 7.906, 4.557], [1.58, 3.888, 4.557], [7.111, 8.013, 4.557], [4.309, 0.045, 4.557], [4.382, 11.857, 4.557], [4.338, 10.848, 6.09], [4.375, 1.081, 6.055], [2.99, 4.093, 6.059], [5.698, 7.819, 6.028], [2.73, 9.949, 6.082], [5.993, 1.946, 6.119], [5.92, 9.85, 6.095], [2.792, 2.066, 6.128], [2.833, 6.02, 6.116], [5.836, 5.892, 6.115], [7.297, 10.013, 7.521], [4.412, 7.955, 7.532], [1.447, 1.891, 7.593], [7.043, 8.008, 7.616], [5.838, 4.864, 7.655], [2.821, 7.044, 7.642], [1.632, 3.913, 7.611], [4.21, 4.024, 7.624], [4.308, 0.057, 7.609], [4.402, 11.833, 7.684], [5.543, 7.787, 8.981], [4.416, 1.225, 9.007], [2.698, 9.885, 9.06], [5.99, 2.103, 9.057], [5.906, 9.756, 9.111], [3.007, 4.146, 9.103], [4.313, 10.739, 9.162], [5.868, 5.94, 9.172], [2.889, 6.114, 9.232], [2.793, 2.059, 9.193], [7.288, 10.083, 10.475], [4.541, 0.249, 10.607], [4.253, 4.096, 10.673], [4.623, 7.848, 10.677], [1.125, 2.256, 10.684], [1.629, 4.069, 10.522], [4.42, 11.428, 10.864], [5.889, 5.148, 10.936], [3.134, 6.665, 11.004], [2.915, 0.665, 11.585], [7.313, 7.729, 12.07], [3.065, 4.268, 12.204], [3.211, 2.374, 12.301], [0.121, 0.03, 12.333], [5.411, 7.345, 12.41], [5.332, 1.738, 12.473], [5.233, 9.201, 12.589], [3.032, 9.996, 12.614], [6.644, 11.333, 12.722], [7.037, 9.513, 12.917], [2.322, 5.195, 13.83], [1.746, 0.708, 12.97], [4.403, 4.086, 13.593], [2.327, 7.038, 13.857], [4.223, 7.592, 13.881], [6.32, 4.621, 13.944], [1.443, 3.652, 12.745], [6.235, 6.499, 13.961], [3.884, 11.31, 14.128], [4.093, 9.469, 14.132], [0.568, 2.772, 14.185], [4.792, 0.356, 14.128], [4.555, 2.184, 14.095], [2.286, 8.859, 14.253], [2.748, 1.768, 14.274], [5.934, 10.008, 14.309], [5.743, 11.86, 14.29], [3.485, 4.669, 15.416], [3.366, 6.532, 15.467], [7.177, 7.52, 15.523], [1.662, 2.33, 15.654], [5.248, 7.036, 15.528], [1.564, 4.192, 15.494], [5.363, 5.171, 15.556], [2.845, 11.806, 15.67], [5.117, 8.888, 15.662], [3.05, 9.945, 15.683], [5.586, 1.755, 15.664], [3.549, 2.829, 15.663], [6.996, 9.391, 15.745], [1.787, 0.469, 15.756], [6.816, 11.248, 15.766], [4.247, 7.532, 17.105], [5.931, 9.963, 17.214], [4.73, 0.464, 17.19], [0.642, 2.826, 17.192], [2.479, 5.141, 17.066], [4.084, 9.406, 17.172], [5.752, 11.829, 17.233], [4.575, 2.33, 17.164], [6.382, 4.682, 17.101], [2.376, 7.001, 17.071], [6.285, 6.536, 17.08], [2.242, 8.85, 17.21], [3.895, 11.266, 17.195], [2.696, 1.793, 17.2], [4.462, 4.197, 17.08], [3.042, 9.959, 18.683], [1.817, 0.471, 18.713], [3.539, 2.829, 18.694], [5.383, 5.149, 18.686], [7.172, 7.53, 18.647], [2.846, 11.829, 18.674], [1.669, 2.33, 18.732], [3.472, 4.684, 18.665], [5.281, 7.017, 18.643], [6.991, 9.408, 18.704], [5.13, 8.871, 18.678], [6.796, 11.27, 18.717], [5.602, 1.795, 18.707], [1.575, 4.195, 18.69], [3.388, 6.538, 18.647], [4.699, 0.487, 20.152], [0.666, 2.803, 20.298], [2.473, 5.152, 20.255], [4.258, 7.545, 20.184], [5.951, 9.979, 20.197], [4.556, 2.343, 20.221], [6.39, 4.656, 20.29], [2.38, 7.024, 20.21], [4.093, 9.415, 20.175], [5.741, 11.853, 20.221], [3.909, 11.271, 20.158], [2.658, 1.819, 20.289], [4.472, 4.209, 20.262], [6.32, 6.511, 20.182], [8.035, 8.878, 20.202]]}, "structure_relaxed_in_r2scan": {"lattice_angstrom": [[5.808, 0.0, 0.0], [2.884, 11.902, 0.0], [2.665, 3.911, 39.144]], "species": ["Ti", "H", "H", "H", "Ti", "H", "H", "H", "Ti", "H", "H", "Ti", "H", "H", "Ti", "H", "H", "Ti", "H", "Ti", "H", "H", "H", "Ti", "H", "Ti", "H", "H", "Ti", "O", "H", "Ti", "Ti", "H", "H", "H", "H", "Ti", "H", "Ti", "Ti", "H", "O", "Ti", "Ga", "O", "O", "O", "O", "Ga", "Ga", "Ga", "O", "Ga", "O", "O", "O", "Ga", "O", "O", "Ga", "Ga", "O", "O", "O", "Ga", "O", "O", "Ga", "Ga", "Ga", "O", "O", "O", "O", "O", "O", "Ga", "O", "Ga", "Ga", "Ga", "Ga", "Ga", "Ga", "Ga", "O", "O", "O", "O", "O", "O", "Ga", "Ga", "Ga", "Ga", "O", "O", "O", "O", "O", "O", "Ga", "Ga", "Ga", "Ga", "O", "O", "O", "O", "O", "O", "Ga", "Ga", "Ga", "Ga", "O", "O", "O", "O", "O", "O", "Ga", "Ga", "Ga", "Ga", "O", "O", "O", "O", "O", "O", "Ga", "Ga", "Ga", "Ga", "O", "O", "O", "O", "O", "O", "Ga", "Ga", "Ga", "Ga", "O", "O", "O", "O", "O", "O", "Ga", "Ga", "Ga", "Ga", "O", "O", "O", "O", "O", "O", "Ga", "Ga", "Ga", "Ga", "O", "O", "O", "O", "O", "O", "Ga", "O", "Ga", "O", "Ga", "Ga", "O", "O", "O", "O", "Ga", "Ga", "O", "O", "O", "Ga", "Ga", "O", "O", "O", "Ga", "O", "O", "O", "Ga", "O", "O", "Ga", "Ga", "Ti", "O", "Ti", "H", "Ti", "Ti", "H", "H", "H", "H", "Ti", "H", "H", "O", "Ti", "H", "Ti", "H", "H", "H", "Ti", "H", "H", "Ti", "H", "H", "H", "Ti", "Ti", "H", "H", "Ti", "Ti", "H", "H", "Ti", "H", "H", "H", "H", "Ti", "H", "H", "H", "H", "H", "H", "H", "Ti", "Ti", "Ti", "Ti", "Ti", "H", "H", "H", "H", "H", "H", "H", "H", "H", "H", "Ti", "Ti", "Ti", "Ti", "Ti", "H", "H", "H", "H", "H", "H", "H", "H", "H", "H", "Ti", "Ti", "Ti", "Ti", "Ti", "H", "H", "H", "H", "H"], "cartesian_positions_angstrom": [[6.023, 7.949, -17.472], [2.476, 4.984, -17.401], [6.187, 6.098, -17.407], [3.752, 10.864, -17.391], [2.649, 3.134, -17.402], [5.841, 9.81, -17.377], [4.135, 7.381, -17.367], [2.125, 8.45, -17.367], [4.331, 5.516, -17.355], [6.544, 2.64, -17.329], [4.547, 3.66, -17.344], [0.837, 0.806, -17.282], [2.799, 1.27, -17.257], [4.745, 0.227, -17.191], [7.692, 10.269, -17.203], [4.914, 8.601, -16.017], [7.097, 7.497, -15.988], [7.255, 5.64, -15.902], [1.656, 3.769, -15.89], [4.763, 10.44, -15.904], [3.764, 2.558, -15.871], [3.376, 6.102, -15.818], [5.377, 5.038, -15.786], [5.599, 3.179, -15.744], [1.873, 0.374, -15.688], [3.158, 7.932, -15.772], [3.011, 9.793, -15.715], [5.667, 1.31, -15.477], [3.771, 0.71, -15.61], [6.574, 10.52, -15.025], [6.052, 6.476, -14.694], [6.123, 8.399, -14.683], [2.767, 3.245, -14.5], [2.496, 5.107, -14.388], [4.324, 7.576, -14.28], [0.948, 2.851, -14.251], [4.568, 3.716, -14.205], [4.417, 5.648, -14.206], [2.081, 8.321, -14.112], [1.086, 0.96, -13.981], [8.182, 10.301, -13.895], [4.08, 10.945, -14.25], [3.028, 1.387, -13.687], [7.171, 6.256, -13.286], [4.591, 0.607, -12.61], [5.685, 5.482, -12.456], [6.058, 1.8, -12.235], [2.933, 6.099, -12.171], [2.8, 9.885, -12.078], [4.634, 10.933, -12.203], [5.661, 8.486, -12.105], [2.939, 4.049, -12.049], [4.28, 0.068, -10.749], [5.72, 4.803, -10.746], [1.504, 3.806, -10.627], [7.155, 8.113, -10.598], [4.363, 11.895, -10.542], [2.95, 7.141, -10.654], [4.571, 7.952, -10.61], [4.126, 3.921, -10.575], [1.087, 1.838, -10.559], [7.5, 10.087, -10.549], [5.839, 5.873, -9.224], [2.66, 2.058, -9.11], [2.838, 6.021, -9.171], [4.223, 1.06, -9.186], [5.987, 9.861, -9.077], [5.814, 1.979, -9.043], [4.408, 10.837, -9.072], [5.778, 7.827, -9.115], [2.91, 4.06, -9.078], [2.801, 9.951, -9.036], [4.279, 0.05, -7.623], [4.534, 7.869, -7.614], [4.151, 4.033, -7.598], [1.541, 3.902, -7.599], [7.13, 7.996, -7.595], [5.768, 4.896, -7.65], [4.371, 11.873, -7.554], [2.911, 7.012, -7.616], [1.312, 1.891, -7.576], [7.335, 10.021, -7.57], [4.342, 10.816, -6.062], [4.332, 1.074, -6.094], [2.974, 4.069, -6.064], [5.716, 7.824, -6.075], [2.731, 9.94, -6.064], [5.938, 1.964, -6.058], [5.926, 9.829, -6.073], [2.752, 2.074, -6.077], [2.843, 6.001, -6.08], [5.84, 5.894, -6.095], [5.802, 4.873, -4.557], [2.89, 7.029, -4.557], [7.328, 10.013, -4.557], [1.364, 1.888, -4.557], [4.192, 3.996, -4.557], [4.5, 7.906, -4.557], [1.58, 3.888, -4.557], [7.111, 8.013, -4.557], [4.309, 0.045, -4.557], [4.382, 11.857, -4.557], [4.339, 10.824, -3.038], [4.352, 1.078, -3.038], [2.982, 4.062, -3.038], [5.709, 7.839, -3.038], [2.729, 9.947, -3.038], [5.962, 1.955, -3.038], [5.926, 9.839, -3.038], [2.766, 2.062, -3.038], [2.847, 5.996, -3.038], [5.844, 5.906, -3.038], [5.802, 4.873, -1.519], [2.89, 7.029, -1.519], [7.328, 10.013, -1.519], [1.364, 1.888, -1.519], [4.192, 3.996, -1.519], [4.5, 7.906, -1.519], [1.58, 3.888, -1.519], [7.111, 8.013, -1.519], [4.309, 0.045, -1.519], [4.382, 11.857, -1.519], [4.339, 10.824, 0.0], [4.352, 1.078, 0.0], [2.982, 4.062, 0.0], [5.709, 7.839, 0.0], [2.729, 9.947, 0.0], [5.962, 1.955, 0.0], [5.926, 9.839, 0.0], [2.766, 2.062, 0.0], [2.847, 5.996, 0.0], [5.844, 5.906, 0.0], [5.802, 4.873, 1.519], [2.89, 7.029, 1.519], [7.328, 10.013, 1.519], [1.364, 1.888, 1.519], [4.192, 3.996, 1.519], [4.5, 7.906, 1.519], [1.58, 3.888, 1.519], [7.111, 8.013, 1.519], [4.309, 0.045, 1.519], [4.382, 11.857, 1.519], [4.339, 10.824, 3.038], [4.352, 1.078, 3.038], [2.982, 4.062, 3.038], [5.709, 7.839, 3.038], [2.729, 9.947, 3.038], [5.962, 1.955, 3.038], [5.926, 9.839, 3.038], [2.766, 2.062, 3.038], [2.847, 5.996, 3.038], [5.844, 5.906, 3.038], [5.802, 4.873, 4.557], [2.89, 7.029, 4.557], [7.328, 10.013, 4.557], [1.364, 1.888, 4.557], [4.192, 3.996, 4.557], [4.5, 7.906, 4.557], [1.58, 3.888, 4.557], [7.111, 8.013, 4.557], [4.309, 0.045, 4.557], [4.382, 11.857, 4.557], [4.327, 10.863, 6.115], [4.368, 1.087, 6.064], [2.981, 4.105, 6.084], [5.684, 7.828, 6.055], [2.722, 9.973, 6.061], [5.989, 1.943, 6.088], [5.907, 9.86, 6.063], [2.785, 2.074, 6.075], [2.818, 6.03, 6.103], [5.821, 5.909, 6.075], [7.286, 10.018, 7.526], [4.378, 7.956, 7.509], [1.432, 1.923, 7.594], [7.02, 8.021, 7.578], [5.822, 4.909, 7.639], [2.787, 7.04, 7.665], [1.602, 3.95, 7.561], [4.187, 4.082, 7.61], [4.31, 0.065, 7.595], [4.378, 11.855, 7.68], [5.468, 7.819, 9.007], [4.383, 1.228, 9.028], [2.695, 9.897, 9.022], [5.974, 2.084, 9.052], [5.885, 9.778, 9.078], [3.004, 4.194, 9.126], [4.293, 10.778, 9.195], [5.843, 5.987, 9.118], [2.849, 6.15, 9.27], [2.794, 2.149, 9.05], [7.301, 10.105, 10.463], [4.376, 0.203, 10.571], [4.214, 4.059, 10.661], [4.57, 7.863, 10.674], [1.215, 2.278, 10.632], [1.592, 4.124, 10.495], [4.327, 11.433, 10.9], [5.824, 5.172, 10.897], [3.064, 6.704, 11.098], [2.835, 0.626, 11.668], [7.29, 7.635, 11.964], [3.089, 4.159, 12.278], [3.403, 2.282, 12.417], [0.069, -0.18, 12.506], [5.404, 7.288, 12.382], [5.472, 1.651, 12.477], [5.267, 9.161, 12.585], [3.098, 9.814, 12.582], [6.789, 11.241, 12.739], [7.088, 9.434, 12.889], [2.41, 5.094, 13.836], [1.657, 0.637, 13.064], [4.562, 4.067, 13.555], [2.348, 6.944, 13.899], [4.24, 7.48, 13.878], [6.414, 4.504, 14.039], [1.429, 3.645, 12.709], [6.231, 6.404, 13.929], [3.91, 11.185, 14.118], [4.126, 9.351, 14.104], [0.634, 2.663, 14.151], [4.846, 0.307, 14.123], [4.552, 2.132, 14.001], [2.315, 8.761, 14.231], [2.758, 1.688, 14.208], [5.972, 9.937, 14.269], [5.778, 11.778, 14.25], [3.552, 4.611, 15.389], [3.375, 6.464, 15.487], [7.2, 7.46, 15.549], [1.71, 2.268, 15.619], [5.276, 6.987, 15.532], [1.629, 4.115, 15.569], [5.412, 5.14, 15.567], [2.864, 11.72, 15.658], [5.101, 8.822, 15.672], [3.078, 9.874, 15.672], [5.621, 1.673, 15.639], [3.616, 2.779, 15.614], [7.001, 9.325, 15.741], [1.819, 0.414, 15.7], [6.828, 11.186, 15.745], [4.272, 7.504, 17.109], [5.958, 9.921, 17.214], [4.77, 0.418, 17.188], [0.701, 2.786, 17.171], [2.523, 5.126, 17.078], [4.093, 9.366, 17.195], [5.765, 11.779, 17.214], [4.619, 2.276, 17.16], [6.418, 4.631, 17.126], [2.392, 6.972, 17.111], [6.282, 6.483, 17.11], [2.231, 8.812, 17.219], [3.897, 11.221, 17.201], [2.733, 1.743, 17.189], [4.49, 4.135, 17.097], [3.063, 9.933, 18.714], [1.858, 0.443, 18.72], [3.597, 2.814, 18.701], [5.414, 5.152, 18.699], [7.186, 7.524, 18.68], [2.863, 11.787, 18.71], [1.707, 2.295, 18.733], [3.508, 4.656, 18.668], [5.293, 7.008, 18.676], [6.996, 9.384, 18.728], [5.112, 8.854, 18.718], [6.796, 11.241, 18.725], [5.633, 1.755, 18.715], [1.606, 4.144, 18.708], [3.388, 6.498, 18.681], [4.745, 0.482, 20.203], [0.734, 2.807, 20.299], [2.498, 5.16, 20.282], [4.273, 7.552, 20.227], [5.974, 9.968, 20.248], [4.605, 2.335, 20.245], [6.41, 4.645, 20.288], [2.388, 7.019, 20.238], [4.095, 9.406, 20.237], [5.771, 11.829, 20.244], [3.918, 11.263, 20.211], [2.701, 1.784, 20.3], [4.49, 4.188, 20.287], [6.31, 6.491, 20.226], [8.022, 8.868, 20.256]]}}, {"contact_face": "(112)", "contact_strains_percent": [6.5, -6.6], "area_angstrom2": 69.1, "formula": "H78Ga64O96Ti44", "electron_barrier_eV": 0.16, "hole_barrier_eV": 4.02, "interface_energy_J_per_m2": 1.38, "rough_electron_barriers_at_the_semiconductors_upper_and_lower_faces_from_the_field_in_its_middle_eV": [-0.09, 0.42], "k_mesh": [6, 2, 1], "largest_force_eV_per_angstrom": 0.169, "relaxation_settled": true, "thickest_mixed_layer_angstrom": 0.0, "contact_atoms": 122, "contact_atoms_over_3.6_angstrom_from_the_semiconductors": 74, "structure_from_the_learned_potential": {"lattice_angstrom": [[5.808, 0.0, 0.0], [2.884, 11.902, 0.0], [-0.326, -3.257, 37.855]], "species": ["H", "H", "H", "Ti", "H", "Ti", "Ti", "Ti", "H", "H", "H", "H", "Ti", "H", "H", "H", "H", "H", "Ti", "H", "H", "H", "H", "Ti", "Ti", "Ti", "H", "H", "H", "H", "H", "H", "H", "Ti", "Ti", "Ti", "Ti", "H", "Ti", "H", "Ti", "O", "O", "O", "Ga", "Ga", "O", "Ga", "Ga", "O", "O", "O", "O", "Ga", "O", "Ga", "O", "O", "O", "Ga", "Ga", "O", "O", "Ga", "O", "O", "O", "Ga", "Ga", "Ga", "O", "O", "O", "O", "O", "O", "O", "Ga", "Ga", "Ga", "Ga", "Ga", "Ga", "Ga", "Ga", "O", "O", "O", "O", "O", "O", "Ga", "Ga", "Ga", "Ga", "O", "O", "O", "O", "O", "O", "Ga", "Ga", "Ga", "Ga", "O", "O", "O", "O", "O", "O", "Ga", "Ga", "Ga", "Ga", "O", "O", "O", "O", "O", "O", "Ga", "Ga", "Ga", "Ga", "O", "O", "O", "O", "O", "O", "Ga", "Ga", "Ga", "Ga", "O", "O", "O", "O", "O", "O", "Ga", "Ga", "Ga", "Ga", "O", "O", "O", "O", "O", "O", "Ga", "Ga", "Ga", "Ga", "O", "O", "O", "O", "O", "O", "Ga", "Ga", "Ga", "Ga", "O", "O", "O", "O", "O", "O", "Ga", "Ga", "O", "O", "O", "Ga", "Ga", "O", "O", "O", "Ga", "Ga", "O", "O", "Ga", "O", "O", "Ga", "O", "O", "O", "O", "O", "Ga", "Ga", "Ga", "Ga", "O", "O", "O", "H", "H", "Ti", "Ti", "Ti", "Ti", "Ti", "Ti", "H", "Ti", "H", "H", "H", "Ti", "H", "H", "H", "H", "H", "H", "Ti", "Ti", "H", "H", "H", "H", "H", "H", "Ti", "Ti", "H", "Ti", "H", "Ti", "H", "H", "H", "H", "H", "H", "H", "Ti", "Ti", "Ti", "Ti", "Ti", "H", "H", "H", "H", "H", "H", "H", "H", "H", "H", "Ti", "Ti", "Ti", "Ti", "Ti", "H", "H", "H", "H", "H", "H", "H", "H", "H", "H", "Ti", "Ti", "Ti", "Ti", "Ti", "H", "H", "H", "H", "H"], "cartesian_positions_angstrom": [[2.55, 6.4, -16.747], [6.206, 5.316, -16.724], [3.892, 0.562, -16.721], [6.686, 10.583, -16.746], [4.772, 11.113, -16.729], [4.376, 5.854, -16.674], [2.034, 1.099, -16.701], [2.664, 8.24, -16.733], [5.928, 1.571, -16.693], [4.586, 7.721, -16.674], [4.184, 3.968, -16.628], [2.792, 10.125, -16.697], [6.101, 3.48, -16.63], [6.58, 8.7, -16.659], [2.171, 3.007, -16.611], [7.744, 11.184, -15.286], [3.791, 8.927, -15.279], [3.018, 1.757, -15.191], [4.837, 1.144, -15.162], [5.668, 10.072, -15.144], [2.191, 0.145, -15.078], [7.567, 7.462, -15.062], [1.191, 4.285, -15.008], [3.793, 10.746, -15.066], [3.153, 3.609, -15.007], [5.658, 8.184, -15.021], [0.571, 2.196, -14.957], [4.836, 4.49, -14.86], [3.095, 5.444, -14.87], [5.731, 6.322, -14.861], [4.013, 7.17, -14.869], [0.336, 0.34, -14.103], [4.346, 2.54, -14.009], [1.502, 5.883, -13.894], [2.877, 8.268, -13.836], [6.835, 10.564, -13.768], [1.85, 1.352, -13.736], [6.876, 8.729, -13.746], [5.922, 3.491, -13.684], [1.935, 3.172, -13.669], [4.408, 5.887, -13.622], [2.879, 10.058, -12.926], [2.813, 6.687, -12.516], [5.993, 5.204, -12.476], [4.505, 0.909, -12.375], [4.44, 11.105, -12.356], [6.103, 2.013, -12.207], [5.568, 8.084, -12.183], [3.202, 3.816, -12.102], [2.917, 1.928, -11.98], [5.944, 9.972, -11.976], [7.048, 8.084, -10.734], [1.748, 3.88, -10.673], [2.836, 7.142, -10.682], [4.454, 0.044, -10.672], [5.933, 4.767, -10.651], [4.32, 11.805, -10.649], [4.475, 7.95, -10.619], [4.3, 3.973, -10.56], [1.465, 1.84, -10.582], [7.122, 10.09, -10.447], [2.852, 6.036, -9.221], [5.896, 5.893, -9.203], [4.409, 1.109, -9.14], [6.013, 2.0, -9.142], [2.67, 9.87, -9.134], [2.81, 2.049, -9.108], [4.246, 10.802, -9.108], [3.016, 4.083, -9.081], [5.685, 7.807, -9.076], [5.84, 9.83, -9.056], [4.334, 0.046, -7.63], [4.359, 11.846, -7.611], [1.604, 3.91, -7.642], [7.093, 7.996, -7.639], [4.206, 4.03, -7.6], [4.488, 7.874, -7.601], [2.87, 7.013, -7.622], [5.824, 4.883, -7.616], [1.393, 1.888, -7.576], [7.299, 10.01, -7.534], [4.335, 10.827, -6.064], [4.362, 1.074, -6.076], [2.989, 4.074, -6.046], [5.701, 7.821, -6.043], [2.736, 9.921, -6.089], [5.965, 1.972, -6.101], [5.916, 9.83, -6.099], [2.778, 2.067, -6.112], [2.84, 6.001, -6.098], [5.857, 5.901, -6.097], [5.802, 4.873, -4.557], [2.89, 7.029, -4.557], [7.328, 10.013, -4.557], [1.364, 1.888, -4.557], [4.192, 3.996, -4.557], [4.5, 7.906, -4.557], [1.58, 3.888, -4.557], [7.111, 8.013, -4.557], [4.309, 0.045, -4.557], [4.382, 11.857, -4.557], [4.339, 10.824, -3.038], [4.352, 1.078, -3.038], [2.982, 4.062, -3.038], [5.709, 7.839, -3.038], [2.729, 9.947, -3.038], [5.962, 1.955, -3.038], [5.926, 9.839, -3.038], [2.766, 2.062, -3.038], [2.847, 5.996, -3.038], [5.844, 5.906, -3.038], [5.802, 4.873, -1.519], [2.89, 7.029, -1.519], [7.328, 10.013, -1.519], [1.364, 1.888, -1.519], [4.192, 3.996, -1.519], [4.5, 7.906, -1.519], [1.58, 3.888, -1.519], [7.111, 8.013, -1.519], [4.309, 0.045, -1.519], [4.382, 11.857, -1.519], [4.339, 10.824, 0.0], [4.352, 1.078, 0.0], [2.982, 4.062, 0.0], [5.709, 7.839, 0.0], [2.729, 9.947, 0.0], [5.962, 1.955, 0.0], [5.926, 9.839, 0.0], [2.766, 2.062, 0.0], [2.847, 5.996, 0.0], [5.844, 5.906, 0.0], [5.802, 4.873, 1.519], [2.89, 7.029, 1.519], [7.328, 10.013, 1.519], [1.364, 1.888, 1.519], [4.192, 3.996, 1.519], [4.5, 7.906, 1.519], [1.58, 3.888, 1.519], [7.111, 8.013, 1.519], [4.309, 0.045, 1.519], [4.382, 11.857, 1.519], [4.339, 10.824, 3.038], [4.352, 1.078, 3.038], [2.982, 4.062, 3.038], [5.709, 7.839, 3.038], [2.729, 9.947, 3.038], [5.962, 1.955, 3.038], [5.926, 9.839, 3.038], [2.766, 2.062, 3.038], [2.847, 5.996, 3.038], [5.844, 5.906, 3.038], [5.802, 4.873, 4.557], [2.89, 7.029, 4.557], [7.328, 10.013, 4.557], [1.364, 1.888, 4.557], [4.192, 3.996, 4.557], [4.5, 7.906, 4.557], [1.58, 3.888, 4.557], [7.111, 8.013, 4.557], [4.309, 0.045, 4.557], [4.382, 11.857, 4.557], [4.346, 10.831, 6.076], [4.35, 1.064, 6.082], [2.97, 4.065, 6.034], [5.725, 7.834, 6.004], [2.725, 9.974, 6.116], [5.968, 1.925, 6.112], [5.936, 9.849, 6.112], [2.761, 2.036, 6.088], [2.861, 6.01, 6.108], [5.852, 5.907, 6.106], [7.309, 10.075, 7.584], [1.404, 1.845, 7.567], [7.177, 8.051, 7.558], [1.574, 3.879, 7.566], [4.193, 3.941, 7.558], [5.791, 4.831, 7.61], [2.935, 7.037, 7.624], [4.509, 7.965, 7.575], [4.391, 11.8, 7.662], [4.289, 0.09, 7.685], [5.834, 7.731, 8.888], [2.968, 4.116, 9.016], [2.773, 2.079, 9.053], [5.708, 5.883, 9.135], [4.389, 1.202, 9.16], [2.955, 6.027, 9.168], [6.106, 1.78, 9.195], [4.27, 10.819, 9.194], [5.802, 9.748, 9.176], [2.57, 10.109, 9.27], [7.042, 7.823, 10.364], [1.532, 4.094, 10.388], [4.286, 3.775, 10.458], [1.536, 2.239, 10.602], [7.12, 9.75, 10.679], [5.732, 5.007, 10.872], [2.604, 6.454, 10.928], [4.47, 11.429, 10.988], [4.244, 0.854, 11.031], [4.464, 7.972, 11.558], [5.892, 2.151, 11.985], [2.762, 10.23, 12.002], [4.143, 2.704, 12.021], [5.814, 0.225, 12.12], [6.238, 7.469, 12.165], [4.6, 9.783, 12.209], [2.88, 0.325, 12.454], [3.455, 7.284, 13.343], [3.475, 5.385, 13.358], [7.453, 9.815, 13.405], [3.056, 1.993, 13.401], [7.486, 11.694, 13.418], [1.275, 4.388, 13.399], [1.149, 2.52, 13.453], [1.132, 0.653, 13.487], [5.618, 10.55, 13.518], [7.422, 7.928, 13.503], [5.071, 3.174, 13.544], [3.529, 9.159, 13.586], [5.284, 6.802, 13.613], [5.303, 4.997, 13.645], [2.345, 4.931, 14.921], [2.463, 6.8, 14.963], [2.693, 10.252, 15.01], [2.16, 3.064, 15.007], [5.929, 2.072, 15.018], [4.471, 7.875, 15.0], [6.49, 9.254, 15.022], [4.017, 2.556, 15.041], [5.75, 0.216, 15.069], [3.893, 0.722, 15.064], [4.61, 9.765, 15.048], [4.208, 4.425, 15.066], [6.389, 7.376, 15.053], [6.308, 5.495, 15.103], [4.653, 11.588, 15.152], [3.33, 5.457, 16.52], [5.059, 3.091, 16.568], [5.66, 10.256, 16.577], [7.422, 7.874, 16.563], [0.981, 0.734, 16.602], [5.217, 4.954, 16.593], [1.136, 2.589, 16.554], [7.523, 9.738, 16.549], [3.466, 7.328, 16.516], [2.87, 0.214, 16.574], [1.308, 4.45, 16.521], [3.001, 2.07, 16.583], [3.583, 9.196, 16.557], [5.34, 6.814, 16.552], [7.632, 11.594, 16.606], [6.245, 5.483, 18.104], [2.16, 3.097, 18.105], [2.736, 10.244, 18.094], [4.484, 7.858, 18.064], [3.902, 0.713, 18.13], [2.305, 4.963, 18.069], [4.038, 2.58, 18.115], [4.615, 9.727, 18.09], [6.367, 7.347, 18.074], [-0.022, 0.209, 18.136], [4.181, 4.442, 18.108], [5.924, 2.072, 18.111], [6.495, 9.209, 18.084], [2.441, 6.826, 18.063], [4.742, 11.593, 18.128], [3.348, 5.492, 19.603], [5.067, 3.099, 19.642], [5.628, 10.251, 19.631], [7.393, 7.869, 19.597], [1.001, 0.719, 19.678], [5.215, 4.958, 19.647], [1.142, 2.586, 19.663], [7.513, 9.732, 19.621], [3.456, 7.353, 19.607], [2.88, 0.214, 19.684], [1.277, 4.446, 19.614], [3.027, 2.07, 19.652], [3.58, 9.214, 19.61], [5.326, 6.817, 19.591], [7.647, 11.593, 19.673]]}, "structure_relaxed_in_r2scan": {"lattice_angstrom": [[5.808, 0.0, 0.0], [2.884, 11.902, 0.0], [-0.304, -3.306, 37.864]], "species": ["H", "H", "H", "Ti", "H", "Ti", "Ti", "Ti", "H", "H", "H", "H", "Ti", "H", "H", "H", "H", "H", "Ti", "H", "H", "H", "H", "Ti", "Ti", "Ti", "H", "H", "H", "H", "H", "H", "H", "Ti", "Ti", "Ti", "Ti", "H", "Ti", "H", "Ti", "O", "O", "O", "Ga", "Ga", "O", "Ga", "Ga", "O", "O", "O", "O", "Ga", "O", "Ga", "O", "O", "O", "Ga", "Ga", "O", "O", "Ga", "O", "O", "O", "Ga", "Ga", "Ga", "O", "O", "O", "O", "O", "O", "O", "Ga", "Ga", "Ga", "Ga", "Ga", "Ga", "Ga", "Ga", "O", "O", "O", "O", "O", "O", "Ga", "Ga", "Ga", "Ga", "O", "O", "O", "O", "O", "O", "Ga", "Ga", "Ga", "Ga", "O", "O", "O", "O", "O", "O", "Ga", "Ga", "Ga", "Ga", "O", "O", "O", "O", "O", "O", "Ga", "Ga", "Ga", "Ga", "O", "O", "O", "O", "O", "O", "Ga", "Ga", "Ga", "Ga", "O", "O", "O", "O", "O", "O", "Ga", "Ga", "Ga", "Ga", "O", "O", "O", "O", "O", "O", "Ga", "Ga", "Ga", "Ga", "O", "O", "O", "O", "O", "O", "Ga", "Ga", "Ga", "Ga", "O", "O", "O", "O", "O", "O", "Ga", "Ga", "O", "O", "O", "Ga", "Ga", "O", "O", "O", "Ga", "Ga", "O", "O", "Ga", "O", "O", "Ga", "O", "O", "O", "O", "O", "Ga", "Ga", "Ga", "Ga", "O", "O", "O", "H", "H", "Ti", "Ti", "Ti", "Ti", "Ti", "Ti", "H", "Ti", "H", "H", "H", "Ti", "H", "H", "H", "H", "H", "H", "Ti", "Ti", "H", "H", "H", "H", "H", "H", "Ti", "Ti", "H", "Ti", "H", "Ti", "H", "H", "H", "H", "H", "H", "H", "Ti", "Ti", "Ti", "Ti", "Ti", "H", "H", "H", "H", "H", "H", "H", "H", "H", "H", "Ti", "Ti", "Ti", "Ti", "Ti", "H", "H", "H", "H", "H", "H", "H", "H", "H", "H", "Ti", "Ti", "Ti", "Ti", "Ti", "H", "H", "H", "H", "H"], "cartesian_positions_angstrom": [[2.504, 6.458, -16.712], [6.178, 5.403, -16.712], [3.912, 0.61, -16.709], [6.699, 10.63, -16.739], [4.773, 11.189, -16.754], [4.34, 5.926, -16.688], [2.045, 1.163, -16.704], [2.621, 8.294, -16.693], [5.929, 1.675, -16.696], [4.564, 7.777, -16.646], [4.154, 4.048, -16.62], [2.798, 10.168, -16.706], [6.08, 3.58, -16.634], [6.538, 8.769, -16.65], [2.164, 3.055, -16.599], [7.684, 11.224, -15.227], [3.722, 8.978, -15.178], [2.998, 1.777, -15.119], [4.873, 1.188, -15.186], [5.669, 10.122, -15.122], [2.135, 0.215, -15.053], [7.53, 7.558, -15.036], [1.237, 4.33, -15.021], [3.804, 10.812, -15.164], [3.162, 3.65, -14.978], [5.592, 8.246, -15.016], [0.586, 2.161, -14.836], [4.894, 4.486, -14.856], [3.114, 5.506, -14.933], [5.698, 6.372, -14.902], [3.916, 7.282, -14.743], [0.281, 0.287, -14.099], [4.384, 2.567, -14.026], [1.49, 5.95, -13.941], [2.804, 8.376, -13.714], [6.848, 10.528, -13.698], [1.775, 1.313, -13.677], [6.804, 8.753, -13.753], [5.948, 3.521, -13.69], [1.953, 3.111, -13.697], [4.397, 5.923, -13.665], [2.631, 9.83, -12.197], [2.781, 6.655, -12.478], [6.008, 5.243, -12.468], [4.452, 0.907, -12.349], [4.246, 10.906, -12.36], [6.068, 2.018, -12.184], [5.517, 8.075, -12.154], [3.188, 3.828, -12.109], [2.874, 1.941, -11.95], [5.858, 9.942, -11.924], [6.999, 7.98, -10.646], [1.726, 3.89, -10.638], [2.807, 7.081, -10.659], [4.409, 0.046, -10.651], [5.926, 4.809, -10.652], [4.3, 11.814, -10.671], [4.442, 7.884, -10.574], [4.292, 4.004, -10.56], [1.428, 1.827, -10.593], [7.293, 10.035, -10.581], [2.846, 6.004, -9.158], [5.878, 5.882, -9.154], [4.398, 1.082, -9.15], [6.0, 1.989, -9.112], [2.722, 9.885, -9.104], [2.803, 2.048, -9.076], [4.321, 10.799, -9.153], [3.021, 4.065, -9.092], [5.7, 7.819, -9.102], [5.916, 9.832, -9.069], [4.336, 0.046, -7.614], [4.376, 11.841, -7.619], [1.603, 3.895, -7.592], [7.108, 7.994, -7.59], [4.208, 4.014, -7.579], [4.504, 7.873, -7.588], [2.886, 7.016, -7.612], [5.824, 4.875, -7.606], [1.392, 1.876, -7.59], [7.318, 10.011, -7.586], [4.338, 10.827, -6.088], [4.363, 1.07, -6.09], [2.986, 4.064, -6.072], [5.712, 7.833, -6.074], [2.729, 9.944, -6.073], [5.974, 1.952, -6.08], [5.924, 9.838, -6.07], [2.776, 2.058, -6.072], [2.848, 5.996, -6.079], [5.854, 5.901, -6.078], [5.802, 4.873, -4.557], [2.89, 7.029, -4.557], [7.328, 10.013, -4.557], [1.364, 1.888, -4.557], [4.192, 3.996, -4.557], [4.5, 7.906, -4.557], [1.58, 3.888, -4.557], [7.111, 8.013, -4.557], [4.309, 0.045, -4.557], [4.382, 11.857, -4.557], [4.339, 10.824, -3.038], [4.352, 1.078, -3.038], [2.982, 4.062, -3.038], [5.709, 7.839, -3.038], [2.729, 9.947, -3.038], [5.962, 1.955, -3.038], [5.926, 9.839, -3.038], [2.766, 2.062, -3.038], [2.847, 5.996, -3.038], [5.844, 5.906, -3.038], [5.802, 4.873, -1.519], [2.89, 7.029, -1.519], [7.328, 10.013, -1.519], [1.364, 1.888, -1.519], [4.192, 3.996, -1.519], [4.5, 7.906, -1.519], [1.58, 3.888, -1.519], [7.111, 8.013, -1.519], [4.309, 0.045, -1.519], [4.382, 11.857, -1.519], [4.339, 10.824, 0.0], [4.352, 1.078, 0.0], [2.982, 4.062, 0.0], [5.709, 7.839, 0.0], [2.729, 9.947, 0.0], [5.962, 1.955, 0.0], [5.926, 9.839, 0.0], [2.766, 2.062, 0.0], [2.847, 5.996, 0.0], [5.844, 5.906, 0.0], [5.802, 4.873, 1.519], [2.89, 7.029, 1.519], [7.328, 10.013, 1.519], [1.364, 1.888, 1.519], [4.192, 3.996, 1.519], [4.5, 7.906, 1.519], [1.58, 3.888, 1.519], [7.111, 8.013, 1.519], [4.309, 0.045, 1.519], [4.382, 11.857, 1.519], [4.339, 10.824, 3.038], [4.352, 1.078, 3.038], [2.982, 4.062, 3.038], [5.709, 7.839, 3.038], [2.729, 9.947, 3.038], [5.962, 1.955, 3.038], [5.926, 9.839, 3.038], [2.766, 2.062, 3.038], [2.847, 5.996, 3.038], [5.844, 5.906, 3.038], [5.802, 4.873, 4.557], [2.89, 7.029, 4.557], [7.328, 10.013, 4.557], [1.364, 1.888, 4.557], [4.192, 3.996, 4.557], [4.5, 7.906, 4.557], [1.58, 3.888, 4.557], [7.111, 8.013, 4.557], [4.309, 0.045, 4.557], [4.382, 11.857, 4.557], [4.341, 10.826, 6.086], [4.35, 1.058, 6.1], [2.967, 4.064, 6.052], [5.727, 7.838, 6.026], [2.712, 9.987, 6.104], [5.972, 1.908, 6.096], [5.935, 9.855, 6.081], [2.762, 2.032, 6.057], [2.861, 6.013, 6.092], [5.843, 5.91, 6.084], [7.307, 10.072, 7.618], [1.401, 1.849, 7.586], [7.162, 8.041, 7.523], [1.571, 3.886, 7.515], [4.192, 3.961, 7.535], [5.793, 4.848, 7.617], [2.93, 7.036, 7.627], [4.506, 7.966, 7.559], [4.391, 11.8, 7.645], [4.297, 0.088, 7.684], [5.828, 7.747, 8.899], [2.974, 4.124, 9.025], [2.77, 2.078, 9.01], [5.717, 5.898, 9.112], [4.382, 1.212, 9.176], [2.968, 6.042, 9.159], [6.106, 1.768, 9.185], [4.28, 10.826, 9.196], [5.831, 9.774, 9.142], [2.602, 10.062, 9.246], [7.053, 7.821, 10.324], [1.531, 4.074, 10.305], [4.288, 3.775, 10.405], [1.532, 2.248, 10.63], [7.157, 9.723, 10.719], [5.765, 4.98, 10.864], [2.682, 6.526, 10.944], [4.432, 11.426, 10.974], [4.212, 0.866, 11.019], [4.503, 8.004, 11.459], [5.859, 2.175, 11.995], [2.776, 10.254, 12.052], [4.144, 2.764, 12.017], [5.764, 0.248, 12.131], [6.226, 7.434, 12.14], [4.603, 9.78, 12.184], [2.834, 0.372, 12.484], [3.467, 7.279, 13.384], [3.441, 5.387, 13.349], [7.449, 9.81, 13.394], [3.044, 2.03, 13.407], [7.473, 11.697, 13.434], [1.31, 4.379, 13.336], [1.129, 2.521, 13.46], [1.134, 0.66, 13.457], [5.636, 10.544, 13.482], [7.424, 7.924, 13.455], [5.069, 3.142, 13.55], [3.527, 9.149, 13.551], [5.291, 6.775, 13.564], [5.3, 4.951, 13.566], [2.342, 4.914, 14.909], [2.458, 6.785, 14.958], [2.682, 10.269, 14.999], [2.156, 3.06, 15.0], [5.963, 2.046, 15.031], [4.456, 7.884, 15.008], [6.513, 9.239, 15.008], [4.044, 2.547, 15.044], [5.79, 0.204, 15.046], [3.924, 0.729, 15.08], [4.616, 9.759, 15.018], [4.221, 4.413, 15.043], [6.376, 7.366, 15.014], [6.278, 5.497, 15.046], [4.705, 11.584, 15.108], [3.3, 5.473, 16.53], [5.062, 3.111, 16.574], [5.659, 10.275, 16.542], [7.402, 7.882, 16.529], [1.003, 0.753, 16.588], [5.21, 4.963, 16.58], [1.151, 2.596, 16.582], [7.53, 9.738, 16.546], [3.464, 7.327, 16.518], [2.889, 0.219, 16.544], [1.314, 4.447, 16.537], [3.022, 2.065, 16.584], [3.591, 9.188, 16.54], [5.352, 6.811, 16.539], [7.656, 11.582, 16.589], [6.222, 5.498, 18.1], [2.155, 3.118, 18.119], [2.739, 10.275, 18.087], [4.483, 7.889, 18.058], [3.905, 0.736, 18.136], [2.293, 4.971, 18.1], [4.044, 2.587, 18.127], [4.635, 9.742, 18.07], [6.37, 7.351, 18.07], [-0.003, 0.227, 18.141], [4.186, 4.445, 18.111], [5.941, 2.077, 18.12], [6.515, 9.208, 18.088], [2.445, 6.821, 18.066], [4.768, 11.598, 18.128], [3.33, 5.523, 19.647], [5.066, 3.141, 19.661], [5.64, 10.271, 19.631], [7.389, 7.891, 19.601], [1.016, 0.749, 19.69], [5.21, 4.979, 19.654], [1.14, 2.601, 19.714], [7.528, 9.744, 19.621], [3.468, 7.375, 19.585], [2.891, 0.22, 19.686], [1.279, 4.452, 19.663], [3.017, 2.065, 19.669], [3.615, 9.227, 19.619], [5.348, 6.828, 19.616], [7.658, 11.597, 19.678]]}}], "notes_on_the_results": {"notes": ["at electron barriers under 0.31 eV the Fermi level is inside r²SCAN's own conduction band, whose electrons may hold the barrier up", "in 1 of its 2 cells the two crystals have mixed, so the interface isn't abrupt: the barrier there is that of the mixed layer found, and not of the contact's own crystal and face, and the interface energy includes the heat of that reaction, as far as this thin cell and short search let it go", "the search could add or remove atoms at the chemical potentials given, as if from a reservoir, and the interface energy includes what that gained; had the two crystals been their only source, with pure elements left over, the same cells would give 1.75 J/m², or less if those elements reacted in turn", "the learned potential has this contact's own cell up to 6% from r²SCAN's, so its choice of cells, and the strain energy that the interface energy rests on, are less sure", "the valence edge is the highest level on the k-mesh, without spin–orbit coupling, so the gap and the hole barrier may be a little over this method's converged values"]}, "run_times": ["structure search with the learned potential PET-MAD, 2 runs (282 to 289 atoms): 1,154 to 1,538 s each on 16 vCPUs (AMD EPYC).", "r²SCAN relaxation, 2 runs (282 to 289 atoms): 437 to 767 s each on 16 vCPUs (Intel Xeon).", "r²SCAN single point (289 atoms): 501 s on 60 vCPUs (Intel Xeon).", "r²SCAN single point (282 atoms): 381 s on 16 vCPUs (Intel Xeon)."]}